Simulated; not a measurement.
{"formula": "Ti3RhN", "space_group": "Pm-3m", "property": "relaxed structure and formation energy", "method": {"name": "r²SCAN", "program": "dft", "known_error": "On compounds other than oxides and halides in our tests, it missed measured formation enthalpies by 0.06 eV per atom and volumes by 1.6% on average. Its competing phases and elements may have used any of our builds. Put on one zero, their energies agreed within 0.13 meV per atom in nine of ten, but about one magnetic run in fifty ended in another state."}, "notes": ["A learned potential took the relaxation's first steps, and DFT finished it. No distortion of lower symmetry was looked for, except any that an order of spins or orbitals brings, so the crystal may be unstable against one.", "The hull is built from a list of measured and predicted phases of these elements, in the same method. Most of those were relaxed by a learned potential and then loosely by DFT, which in a few left the potential's cell as it was.", "In our tests the cohesive energies of 22 transition metals missed by 0.4 eV per atom on average, and a compound carries its elements' errors in proportion.", "The states at the Fermi level are averaged over about 0.1 eV.", "The formation energy is relative to ω-Ti (lower in r²SCAN than its usual form), fcc Rh and N₂ molecules."], "structure": {"cell": {"a": 4.072}, "sites": [["Ti", "3c", 0, 0.5, 0.5], ["Rh", "1a", 0, 0, 0], ["N", "1b", 0.5, 0.5, 0.5]], "relaxed_in": "r²SCAN", "before_relaxation": {"source": "a calculated one from the Alexandria database", "space_group": "Pm-3m", "cell": {"a": 4.094}, "sites": [["Ti", "3c", 0, 0.5, 0.5], ["Rh", "1a", 0, 0, 0], ["N", "1b", 0.5, 0.5, 0.5]]}}, "values": {"formation_energy_eV_per_atom": -1.128, "energy_above_hull_meV_per_atom": 79, "cohesive_energy_eV_per_atom": 5.98, "band_gap_eV": 0.0, "states_at_fermi_level_per_eV_per_atom": 0.66, "unenhanced_sommerfeld_coefficient_mJ_per_K2_per_mol_of_atoms": 1.55, "density_g_per_cm3": 6.41, "volume_Å3_per_atom": 13.5, "magnetic_order": "none", "dimensions_of_bonding": 3, "is_polar": false, "nearest_neighbours_Å": {"Ti–N": 2.04, "Ti–Rh": 2.88}, "neighbours": {"Ti": "2 N at 2.04 Å (180° apart), 8 Ti at 2.88 Å and 4 Rh at 2.88 Å", "Rh": "12 Ti at 2.88 Å [cuboctahedron]", "N": "6 Ti at 2.04 Å [NTi₆ octahedron]"}, "lowest_mixture_of_other_formulas": [{"formula": "Ti2Rh", "space_group": "I4/mmm", "share_of_atoms": 0.48, "formation_energy_eV_per_atom": -0.667, "structure_is_from": "the Materials Project"}, {"formula": "Ti6N5", "space_group": "C2/m", "share_of_atoms": 0.44, "formation_energy_eV_per_atom": -1.854, "structure_is_from": "Alexandria"}, {"formula": "TiRh", "space_group": "Cmcm", "share_of_atoms": 0.08, "formation_energy_eV_per_atom": -0.814, "structure_is_by_analogy": true}], "energy_above_that_mixture_meV_per_atom": 73}, "notes_on_the_results": {"notes": ["The crystal lies 79 meV per atom above another structure of this formula, one from Alexandria in space group Cmcm. That structure has a formation energy of −1.207 eV per atom and 13.4 Å³ per atom, and is listed with 10 atoms in its primitive cell. On its own mesh of k-points, that structure's gap is zero in r²SCAN.", "No lower state came from starting with parallel or opposed spins."]}, "run_times": {"relaxation_and_ground_state": ["The learned potential PET-MAD, first guess at the structure, which DFT may not use (5 atoms): 18 s on 4 vCPUs (Intel Xeon).", "r²SCAN single point, 10 runs: from 3 s (5 atoms, 500 k-points, light settings) to 10 s (5 atoms, 500 k-points, spin-polarised, light settings) on 4 vCPUs (Intel Xeon), summing to 63 s.", "r²SCAN relaxation (5 atoms, 9×9×9 k-mesh, 5 steps): 8 s on 4 vCPUs (Intel Xeon).", "r²SCAN single point with band energies (5 atoms, 686 k-points, bands at 140 k-points): 6 s on 4 vCPUs (Intel Xeon).", "Together these used 6.3 vCPU-minutes."]}}